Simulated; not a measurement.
{"formula": "CuAs2Cl", "space_group": "R3m", "property": "effective masses", "method": {"name": "r²SCAN+rVV10 without spin–orbit coupling or phonons, as the bare bands' conductivity masses, averaged over each edge's carriers at 300 K", "program": "The DFT code and BoltzTraP2 26.3.1"}, "notes": ["A carrier's mass is the harmonic mean over directions.", "The distance to the next band is the least at one k-point, among the states within 0.1 eV of the edge.", "Coordinates of k are in the reciprocal axes of the conventional cell.", "The remaining notes are on the crystal's structure and ground state.", "r²SCAN binds monovalent Cu in halides too weakly against divalent Cu and the metal, by 0.3 to 0.5 eV for each Cu atom in our tests against measurement. So it makes the real CuCl, CuBr and CuI unstable, and halides with less Cu too stable.", "r²SCAN+rVV10 puts Cu's and Ag's filled d levels too high, so such a compound's gap is typically 0.6 to 1.1 eV too narrow, and can close."], "caution": "Some of these results are doubtful; see the notes after them.", "structure": {"cell": {"a": 3.584, "c": 22.017}, "sites": [["Cu", "3a", 0, 0, 0], ["As", "3a", 0, 0, 0.2498], ["As", "3a", 0, 0, 0.5189], ["Cl", "3a", 0, 0, 0.7152]], "relaxed_in": "r²SCAN+rVV10", "starting_structure": "a calculated one from the Alexandria database"}, "values": {"electron_mass_mₑ": 0.41, "electron_masses_by_direction_mₑ": {"in the ab plane": 0.28, "along c": 5.7}, "electron_density_of_states_mass_mₑ": 2.0, "effective_density_of_conduction_states_at_300_K_per_cm3": 6.9e+19, "conduction_bottom_at": "near k = (0.33, 0.34, 0.5)", "distance_to_the_next_conduction_band_eV": 3.02, "hole_mass_mₑ": 1.1, "hole_masses_by_direction_mₑ": {"in the ab plane": 1.8, "along c": 0.63}, "hole_density_of_states_mass_mₑ": 4.6, "effective_density_of_valence_states_at_300_K_per_cm3": 2.5e+20, "valence_top_at": "near k = (0.09, 0.09, 1.5)", "distance_to_the_next_valence_band_eV": 0.0}, "ground_state": {"method": "r²SCAN+rVV10", "program": "dft", "energy_above_hull_meV_per_atom": 92, "magnetic_order": "none"}, "notes_on_the_results": {"notes": ["The gap of these bands, 0.45 eV, is well under HSE06's with spin–orbit coupling, 0.99, so a light band's mass is probably too light.", "The remaining notes are on the crystal's structure and ground state.", "The crystal lies 92 meV per atom above another structure of this formula, one from our own calculations in space group R3m too but with its atoms arranged differently."], "on_the_method": {"known_error": "These bands' gap is far from HSE06's, which our tests don't cover, and a light band's mass can then be off by a factor of two or more."}}, "run_times": {"this_property": ["r²SCAN+rVV10 single point with band energies, 7 runs (4 atoms, 338 k-points): from 4 s (bands at 2 k-points) to 19 s (bands at 255 k-points) on 4 vCPUs (AMD EPYC), summing to 83 s.", "BoltzTraP2, band interpolation and Boltzmann transport (4 atoms, 4 bands, 649 irreducible k-points): 44 s on 4 vCPUs (Intel Xeon).", "Together these used 8.5 vCPU-minutes."]}}